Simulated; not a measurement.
{"formula": "Pd6AuSn2", "space_group": "C2/m", "property": "relaxed structure and formation energy", "method": {"name": "r²SCAN", "program": "dft", "known_error": "On alloys and other crystals with few anions or none in our tests, it missed measured formation enthalpies by 0.05 eV per atom and volumes by 1.5% on average. Its competing phases and elements may have used any of our builds. Put on one zero, their energies agreed within 0.13 meV per atom in nine of ten, but about one magnetic run in fifty ended in another state."}, "notes": ["A learned potential took the relaxation's first steps, and DFT finished it. No distortion of lower symmetry was looked for, except any that an order of spins or orbitals brings, so the crystal may be unstable against one.", "The values with spin–orbit coupling rest on a further run, with no atom moved. All the others leave it out.", "The hull is built from a list of measured and predicted phases of these elements, in the same method. Most of those were relaxed by a learned potential and then loosely by DFT, which in a few left the potential's cell as it was.", "In our tests the cohesive energies of 22 transition metals missed by 0.4 eV per atom on average, and a compound carries its elements' errors in proportion.", "The states at the Fermi level are averaged over about 0.1 eV.", "A label such as Pd1 counts that element's sites, in the structure's order.", "The formation energy is relative to fcc Pd (ferromagnetic in r²SCAN, unlike the real metal; the moments lower that metal by about 10 meV per Pd atom), fcc Au and grey Sn.", "Our list of phases has no other structure of this formula, so none was compared.", "r²SCAN puts grey tin, the reference for Sn, about 0.1 eV per atom too far below white tin, the metal (against the real difference in Mehl et al., arXiv:2010.07168). So a metal's formation energy can be about 0.1 eV too high for each Sn atom, as our fit to measured intermetallics also finds, with a wide scatter. That changes its energy above the hull only where elemental Sn is a competing phase."], "values": {"formation_energy_eV_per_atom": -0.386, "energy_above_hull_meV_per_atom": 58, "cohesive_energy_eV_per_atom": 4.22, "band_gap_eV": 0.0, "states_at_fermi_level_per_eV_per_atom": 0.35, "unenhanced_sommerfeld_coefficient_mJ_per_K2_per_mol_of_atoms": 0.82, "density_g_per_cm3": 12.13, "volume_Å3_per_atom": 16.32, "magnetic_order": "none", "formation_energy_with_spin_orbit_eV_per_atom": -0.382, "band_gap_with_spin_orbit_eV": 0.0, "states_at_fermi_level_with_spin_orbit_per_eV_per_atom": 0.35, "dimensions_of_bonding": 3, "is_polar": false, "nearest_neighbours_Å": {"Pd–Sn": 2.65, "Pd–Au": 2.75}, "neighbours": {"Pd1": "3 Sn (2 at 2.71 and 1 at 2.74 Å), 1 Au at 2.75 Å and 6 Pd at 2.78 to 3.03 Å", "Pd2": "2 Sn at 2.65 and 2.96 Å and 8 Pd at 2.74 to 3.01 Å", "Pd3": "3 Au (1 at 2.75 and 2 at 2.76 Å), 4 Sn (1 at 2.80, 2 at 2.83 and 1 at 2.87 Å) and 7 Pd at 2.83 to 3.28 Å", "Au": "8 Pd (4 at 2.75 and 4 at 2.76 Å) and 2 Sn at 3.12 Å", "Sn": "9 Pd at 2.65 to 2.96 Å and 1 Au at 3.12 Å"}, "lowest_mixture_of_other_formulas": [{"formula": "Pd3Sn", "space_group": "Pm-3m", "share_of_atoms": 0.889, "formation_energy_eV_per_atom": -0.5, "structure_is_from": "the Materials Project"}, {"formula": "Au", "share_of_atoms": 0.111}], "energy_above_that_mixture_meV_per_atom": 58}, "structure": {"cell": {"a": 7.615, "b": 4.635, "c": 8.349, "beta": 94.33}, "sites": [["Pd", "4i", 0.0011, 0, 0.3292], ["Pd", "4i", 0.3305, 0, 0.5529], ["Pd", "4i", 0.3331, 0, 0.8922], ["Au", "2a", 0, 0, 0], ["Sn", "4i", 0.3383, 0, 0.2365]], "relaxed_in": "r²SCAN", "before_relaxation": {"source": "a calculated one from the Alexandria database", "space_group": "C2/m", "cell": {"a": 7.684, "b": 4.683, "c": 8.43, "beta": 94.28}, "sites": [["Pd", "4i", 0.0016, 0, 0.3294], ["Pd", "4i", 0.3301, 0, 0.5521], ["Pd", "4i", 0.3328, 0, 0.8914], ["Au", "2a", 0, 0, 0], ["Sn", "4i", 0.3388, 0, 0.2357]]}}, "notes_on_the_results": {"notes": ["No lower state came from starting with parallel spins."]}, "run_times": {"relaxation_and_ground_state": ["The learned potential PET-MAD, first guess at the structure, which DFT may not use (9 atoms): 16 s on 4 vCPUs (Intel Xeon).", "r²SCAN single point, 2 runs (9 atoms): 13 s (64 k-points, spin-polarised) and 20 s (256 k-points, light settings) on 4 vCPUs (Intel Xeon).", "r²SCAN single point, 3 runs (9 atoms): from 9 s to 28 s (both of those: 256 k-points, spin-polarised, light settings) on 16 vCPUs, summing to 53 s.", "r²SCAN relaxation (9 atoms, 288 k-points, 6 steps): 8 s on 16 vCPUs (AMD EPYC).", "r²SCAN single point with band energies (9 atoms, 300 k-points, bands at 390 k-points): 9 s on 16 vCPUs (AMD EPYC).", "r²SCAN single point with density of states (9 atoms, 144 k-points, 1,152-point k-mesh for the density of states): 9 s on 16 vCPUs (AMD EPYC).", "r²SCAN+SOC single point with density of states (9 atoms, 144 k-points, 1,152-point k-mesh for the density of states): 36 s on 16 vCPUs (Intel Xeon).", "Together these used 34 vCPU-minutes."]}}